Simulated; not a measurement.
{"material": "amorphous SiO₂/largely crystalline HfO₂ with an oxide layer of 75% Ge and 25% Dy", "family": "dipole layers between amorphous silica and largely crystalline hafnia", "design": {"dopant": "Dy", "codopant": "Ge", "share": 75}, "added_cations_1e14_per_cm2": {"Dy": 1.81, "Ge": 5.44}, "method": "Learned potentials made this structure. NEP89 quenched the two films, and PET-MAD relaxed them, and then, with every mass set to 25 u, melted the middle of the stack at 5000 K, held it at 3200 K for 4.5 ps, cooled it to 1400 K in 9 ps and then to 100 K, and relaxed it. r²SCAN in our DFT code at 500 eV (PAW, Γ point, dipole correction) then relaxed it for up to 12 steps, towards 0.12 eV/Å. Atoms tagged 0 stayed where the potentials put them, and those tagged 2 moved as one body. The undoped stacks' and crystalline oxides' values were calculated beforehand in our DFT code, with the same PAW files. A threshold shift is the vacuum step of a blank, which is the same stack with a layer of HfO₂, less this stack's. The learned potential is poor for open 4f shells, so it melted Y in place of Dy, and only the DFT relaxation tells the two apart. There Dy is trivalent, with its 4f electrons held in the core, so their levels are left out of the gap.", "check_against_measurements": "This method missed its check: for six elements, differences between mean shifts were 0.32 V off, where 0.25 was allowed and predicting no change gives 0.44. That supports a large change's direction, and not its size. The other quantities are unchecked. Measured with Dy alone, in other stacks: about −0.25 V from a 1 nm cap, of which an unknown share reached the interface (Van Elshocht et al., Journal of Vacuum Science and Technology B 27, 209, 2009). No measured shift was compared for Ge.", "limits": "There is no silicon channel, gate metal or fixed charge, and the layer was put at the interface by hand. The potentials have no explicit long-range electrostatics. PET-MAD's energies favour large dipoles more than r²SCAN's do, so it probably exaggerates differences between layers. The slab's free faces can set its gap. The melt's height is fixed by an assumed volume for each oxide, which the added thickness mostly repeats.", "note": "This is one small glass. Its step scatters from glass to glass by 0.6 to 1.2 V, depending on the layer, so only the mean of many is a prediction. A state's shares are as our DFT code divides it among the atoms, and another division would give other shares.", "caution": "Some of these results are doubtful; see the notes after them.", "zero_of_the_shifts": "The blank only adds HfO₂ to HfO₂, which should shift nothing, yet its vacuum step lies 0.26 ± 0.05 V from that of the stack with no layer, for an unknown cause. So the zero of these shifts is unsure by about that much, and those from the blank were mostly more negative than the measured ones. This layer's mean shift is negative from the blank and positive from the stack with no layer, so the calculation doesn't show which way it moves a threshold.", "threshold_shift_of_all_cells_V": {"mean": -0.14, "standard_error": 0.072, "cells": 127, "mean_from_the_stack_with_no_layer": 0.128}, "r2SCAN": {"vacuum_step_hafnia_less_silica_eV": -3.115, "slab_gap_eV": 2.027, "highest_filled_state_shares": {"Si": 0.05, "O": 0.95, "Hf": 0.0, "Ge": 0.0, "Dy": 0.0}, "lowest_empty_state_shares": {"Si": 0.0, "O": 0.54, "Hf": 0.32, "Ge": 0.13, "Dy": 0.01}, "threshold_shift_V": 1.094, "largest_force_left_eV_per_angstrom": 0.089, "dopants": {"Dy": {"effective_coordination_number": 5.07, "oxygen_bond_angstrom": 2.261, "share_of_its_oxygens_on_Si": 0.18, "share_of_its_oxygens_on_Hf": 0.73}, "Ge": {"effective_coordination_number": 4.19, "oxygen_bond_angstrom": 1.786, "share_of_its_oxygens_on_Si": 0.28, "share_of_its_oxygens_on_Hf": 0.68}}, "Si_O_Si_bridges": 45, "oxygens_on_one_Si": 7, "O_O_bonds": 0}, "structure_from_the_learned_potentials": {"cell_angstrom": [10.5, 10.5, 29.0], "elements": "Si O O Si O O Si O O O O O O O O O O O Si Si O Si O O O O Si Si O O Si O O Si Si O Si O Si Si O O O O Si Si O O O O O O O Si Si O O O Si Si Si O O Si O O O Si O O O Si O Hf Hf O Hf O O O Hf O O Hf O O O O O O Hf Hf Hf O O O O Hf O Hf Hf O O Hf Hf O O Hf O Hf Hf O Hf O Hf O Hf O O O O O Hf O O Hf O O O Hf O O O O O O O O O O O Hf O Hf O O Ge Ge O O Ge Dy Ge Ge O O O O O Ge O O O O Dy O O", "tags": "11011001011100100110111101100100010001010000011110010010001101101000101011122212211221222112121122221112122112222112111122112212112121122122111211111111111111111111111", "positions_angstrom": [[5.724, 7.86, 12.478], [2.366, 8.527, 9.693], [6.627, 9.704, 5.367], [9.022, 2.184, 11.78], [6.66, 6.667, 11.881], [6.718, 4.893, 7.561], [4.509, 2.993, 8.274], [5.905, 2.89, 9.082], [7.6, 8.615, 7.659], [2.244, 1.983, 13.939], [0.34, 5.637, 15.25], [7.57, 9.503, 10.106], [5.556, 5.339, 5.224], [1.045, 4.351, 5.885], [4.248, 9.892, 9.853], [8.348, 3.036, 8.224], [1.243, 9.675, 5.498], [7.389, 4.592, 10.242], [0.144, 6.249, 10.926], [0.204, 8.68, 6.275], [4.335, 8.088, 11.723], [7.779, 9.931, 11.628], [2.874, 5.861, 14.497], [0.0, 7.546, 10.009], [4.457, 6.346, 7.344], [8.561, 3.189, 12.944], [4.0, 8.188, 10.087], [7.862, 9.688, 6.444], [9.864, 2.401, 6.188], [0.609, 4.976, 10.043], [4.021, 10.445, 8.384], [7.293, 3.114, 5.776], [2.915, 6.08, 5.251], [0.627, 3.384, 9.831], [3.371, 5.82, 8.406], [4.822, 3.277, 6.695], [7.117, 3.914, 8.805], [9.256, 9.532, 12.244], [1.555, 5.878, 6.14], [7.747, 6.052, 10.848], [3.652, 4.265, 8.824], [3.831, 10.454, 5.264], [1.917, 5.953, 7.722], [3.85, 1.557, 8.473], [6.113, 4.17, 6.222], [0.17, 10.245, 11.882], [5.535, 7.93, 9.372], [1.198, 6.624, 12.102], [6.635, 9.244, 12.567], [1.891, 1.73, 6.116], [5.171, 9.845, 7.402], [1.745, 2.716, 10.876], [8.015, 0.734, 6.933], [0.844, 2.901, 6.621], [1.68, 9.244, 14.269], [9.223, 9.119, 5.766], [2.683, 10.059, 7.548], [0.941, 3.118, 8.234], [0.84, 8.787, 9.404], [7.062, 8.289, 9.132], [2.395, 0.167, 6.062], [0.872, 7.83, 14.365], [1.433, 9.823, 12.768], [8.362, 2.306, 6.754], [0.412, 10.136, 10.296], [4.749, 7.971, 5.345], [0.517, 7.113, 5.883], [4.431, 6.442, 5.73], [7.905, 6.976, 9.553], [0.293, 8.938, 7.882], [9.683, 2.84, 10.462], [5.069, 9.499, 5.803], [10.272, 7.273, 20.182], [6.886, 2.409, 19.734], [9.027, 0.343, 18.154], [3.727, 9.089, 21.956], [4.845, 7.341, 22.245], [6.21, 0.338, 23.718], [3.376, 3.681, 16.471], [3.726, 5.594, 21.957], [4.842, 0.34, 22.243], [4.883, 7.539, 20.151], [0.871, 4.25, 13.126], [7.508, 9.083, 23.346], [3.727, 2.092, 21.955], [0.734, 3.494, 16.929], [8.978, 5.587, 21.957], [6.254, 2.084, 21.759], [8.652, 0.334, 23.768], [7.868, 1.074, 11.604], [4.217, 3.738, 18.343], [2.26, 9.088, 23.35], [0.783, 8.979, 19.646], [3.403, 3.842, 23.769], [2.582, 7.129, 16.683], [5.174, 3.52, 20.117], [8.652, 3.832, 23.767], [4.842, 3.842, 22.243], [8.657, 7.336, 23.774], [7.505, 2.083, 23.344], [5.993, 1.261, 16.339], [3.27, 8.898, 14.515], [6.4, 2.234, 14.723], [2.257, 2.09, 23.345], [1.901, 5.082, 16.499], [0.961, 3.84, 23.719], [8.979, 9.083, 21.956], [6.214, 9.073, 19.693], [0.283, 3.799, 19.836], [10.096, 7.335, 22.248], [10.092, 3.835, 22.244], [1.008, 9.078, 21.766], [7.508, 5.584, 23.346], [7.492, 0.257, 19.547], [3.956, 7.192, 18.345], [3.409, 7.342, 23.776], [1.057, 1.903, 19.518], [7.332, 7.526, 19.068], [1.126, 10.166, 15.464], [5.943, 2.528, 17.872], [6.256, 9.082, 21.762], [6.215, 7.336, 23.719], [6.858, 6.591, 15.481], [2.736, 5.179, 18.567], [6.211, 3.838, 23.717], [2.257, 5.59, 23.349], [2.25, 10.355, 19.284], [1.004, 2.084, 21.761], [7.793, 4.395, 19.442], [9.329, 4.002, 17.555], [6.255, 5.585, 21.761], [2.969, 2.181, 18.887], [1.005, 5.584, 21.763], [10.277, 0.333, 20.117], [0.38, 1.19, 17.782], [3.403, 0.341, 23.768], [8.977, 2.083, 21.953], [0.102, 5.806, 17.829], [0.966, 7.335, 23.724], [0.962, 0.34, 23.719], [4.986, 0.459, 20.009], [1.018, 5.766, 19.641], [5.316, 5.557, 18.394], [10.093, 0.334, 22.244], [4.032, 0.795, 16.918], [3.603, 6.563, 9.792], [3.775, 7.335, 15.126], [1.458, 2.712, 12.62], [4.684, 9.178, 18.246], [10.418, 1.384, 12.374], [7.038, 5.828, 18.774], [10.234, 7.657, 16.254], [1.197, 5.981, 13.713], [7.705, 3.4, 14.45], [10.044, 9.051, 18.046], [8.678, 2.338, 18.586], [7.539, 0.21, 16.786], [7.797, 5.578, 17.144], [5.038, 7.133, 16.413], [3.814, 0.307, 18.665], [2.183, 7.532, 19.348], [9.186, 5.943, 11.593], [7.068, 4.996, 14.4], [8.702, 3.214, 15.873], [1.899, 1.662, 16.078], [8.315, 7.782, 15.412], [5.399, 7.351, 14.029]]}, "structure_after_r2SCAN": {"cell_angstrom": [10.5, 10.5, 29.0], "elements": "Si O O Si O O Si O O O O O O O O O O O Si Si O Si O O O O Si Si O O Si O O Si Si O Si O Si Si O O O O Si Si O O O O O O O Si Si O O O Si Si Si O O Si O O O Si O O O Si O Hf Hf O Hf O O O Hf O O Hf O O O O O O Hf Hf Hf O O O O Hf O Hf Hf O O Hf Hf O O Hf O Hf Hf O Hf O Hf O Hf O O O O O Hf O O Hf O O O Hf O O O O O O O O O O O Hf O Hf O O Ge Ge O O Ge Dy Ge Ge O O O O O Ge O O O O Dy O O", "tags": "11011001011100100110111101100100010001010000011110010010001101101000101011122212211221222112121122221112122112222112111122112212112121122122111211111111111111111111111", "positions_angstrom": [[5.76, 7.818, 12.408], [2.37, 8.523, 9.706], [6.627, 9.704, 5.367], [9.092, 2.099, 11.73], [6.702, 6.623, 11.843], [6.718, 4.893, 7.561], [4.509, 2.993, 8.274], [5.897, 2.907, 9.098], [7.6, 8.615, 7.659], [2.355, 1.821, 13.821], [0.411, 5.511, 15.121], [7.67, 9.424, 10.111], [5.556, 5.339, 5.224], [1.045, 4.351, 5.885], [4.256, 9.878, 9.846], [8.348, 3.036, 8.224], [1.243, 9.675, 5.498], [7.439, 4.548, 10.254], [0.168, 6.22, 10.872], [0.204, 8.68, 6.275], [4.351, 8.076, 11.716], [7.851, 9.856, 11.626], [2.966, 5.733, 14.361], [0.01, 7.534, 9.994], [4.457, 6.346, 7.344], [8.646, 3.141, 12.862], [4.014, 8.185, 10.073], [7.862, 9.688, 6.444], [9.864, 2.401, 6.188], [0.59, 4.932, 10.011], [4.021, 10.445, 8.384], [7.293, 3.114, 5.776], [2.915, 6.08, 5.251], [0.655, 3.345, 9.807], [3.371, 5.82, 8.406], [4.822, 3.277, 6.695], [7.117, 3.914, 8.805], [9.317, 9.459, 12.274], [1.555, 5.878, 6.14], [7.801, 6.016, 10.818], [3.652, 4.265, 8.824], [3.831, 10.454, 5.264], [1.917, 5.953, 7.722], [3.85, 1.557, 8.473], [6.113, 4.17, 6.222], [0.212, 10.174, 11.854], [5.58, 7.918, 9.413], [1.291, 6.518, 12.002], [6.684, 9.183, 12.545], [1.891, 1.73, 6.116], [5.171, 9.845, 7.402], [1.807, 2.662, 10.801], [8.015, 0.734, 6.933], [0.844, 2.901, 6.621], [1.74, 9.118, 14.172], [9.223, 9.119, 5.766], [2.683, 10.059, 7.548], [0.941, 3.118, 8.234], [0.854, 8.772, 9.385], [7.1, 8.247, 9.126], [2.395, 0.167, 6.062], [0.96, 7.693, 14.246], [1.498, 9.718, 12.686], [8.362, 2.306, 6.754], [0.401, 10.117, 10.267], [4.749, 7.971, 5.345], [0.517, 7.113, 5.883], [4.431, 6.442, 5.73], [7.941, 6.914, 9.506], [0.293, 8.938, 7.882], [9.735, 2.75, 10.418], [5.069, 9.499, 5.803], [10.341, 7.08, 20.006], [6.947, 2.202, 19.536], [9.092, 0.158, 17.971], [3.808, 8.888, 21.772], [4.925, 7.139, 22.06], [6.29, 0.136, 23.533], [3.465, 3.52, 16.295], [3.806, 5.393, 21.772], [4.923, 0.138, 22.058], [4.958, 7.344, 19.982], [0.998, 4.108, 13.09], [7.589, 8.882, 23.161], [3.808, 1.89, 21.77], [0.801, 3.326, 16.719], [9.058, 5.385, 21.772], [6.334, 1.882, 21.574], [8.733, 0.132, 23.583], [7.931, 0.996, 11.61], [4.297, 3.532, 18.15], [2.34, 8.886, 23.165], [0.847, 8.78, 19.462], [3.484, 3.64, 23.584], [2.632, 6.965, 16.553], [5.235, 3.314, 19.938], [8.733, 3.631, 23.582], [4.922, 3.641, 22.058], [8.738, 7.134, 23.589], [7.585, 1.881, 23.159], [6.037, 1.034, 16.14], [3.326, 8.788, 14.459], [6.45, 2.044, 14.563], [2.337, 1.888, 23.16], [1.977, 4.912, 16.327], [1.041, 3.639, 23.534], [9.059, 8.882, 21.772], [6.285, 8.877, 19.505], [0.352, 3.602, 19.667], [10.177, 7.134, 22.064], [10.173, 3.633, 22.059], [1.088, 8.877, 21.581], [7.588, 5.383, 23.161], [7.564, 0.046, 19.372], [4.02, 6.973, 18.192], [3.489, 7.141, 23.591], [1.126, 1.702, 19.341], [7.384, 7.329, 18.892], [1.156, 10.019, 15.365], [6.009, 2.309, 17.678], [6.336, 8.88, 21.577], [6.296, 7.134, 23.534], [6.9, 6.438, 15.336], [2.819, 4.985, 18.408], [6.291, 3.637, 23.532], [2.337, 5.389, 23.164], [2.308, 10.177, 19.119], [1.084, 1.882, 21.576], [7.847, 4.189, 19.274], [9.404, 3.812, 17.383], [6.335, 5.384, 21.576], [3.026, 1.998, 18.695], [1.086, 5.382, 21.578], [10.344, 0.133, 19.942], [0.427, 1.041, 17.613], [3.483, 0.14, 23.583], [9.057, 1.881, 21.768], [0.17, 5.621, 17.67], [1.046, 7.133, 23.539], [1.042, 0.138, 23.534], [5.053, 0.275, 19.832], [1.087, 5.573, 19.45], [5.393, 5.345, 18.229], [10.173, 0.133, 22.059], [4.08, 0.596, 16.75], [3.613, 6.566, 9.788], [3.833, 7.207, 15.01], [1.555, 2.581, 12.532], [4.733, 8.982, 18.092], [10.488, 1.309, 12.347], [7.109, 5.625, 18.6], [10.284, 7.486, 16.088], [1.287, 5.845, 13.585], [7.72, 3.245, 14.321], [10.113, 8.878, 17.876], [8.738, 2.141, 18.423], [7.592, 0.023, 16.619], [7.873, 5.399, 16.982], [5.092, 6.96, 16.305], [3.879, 0.105, 18.487], [2.244, 7.339, 19.184], [9.229, 5.943, 11.595], [7.014, 4.806, 14.314], [8.722, 3.034, 15.736], [1.988, 1.495, 15.935], [8.369, 7.605, 15.245], [5.441, 7.27, 13.953]]}, "notes_on_the_results": {"known_limit": "Where our DFT code holds a lanthanide's 4f shell in the core, it uses pslibrary's PAW files with an added f projector. That projector was set by agreement with VASP, so a repeat in VASP isn't wholly independent. "}, "run_times": ["melt and quench of 2 cells with the learned potential PET-MAD, 64 runs (167 atoms): 2,056 to 4,812 s each on 4 vCPUs (AMD EPYC, Intel Xeon).", "r²SCAN relaxation in our DFT code, 127 runs (167 atoms): 103 to 2,742 s each on 16 vCPUs (AMD EPYC, Intel Xeon).", "HSE06 single point in our DFT code, 4 runs (167 atoms): 572 to 2,752 s each on 16 vCPUs (AMD EPYC, Intel Xeon)."]}